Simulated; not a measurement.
{"step": "SiH3CH3* → SiH2CH3* + H*", "covered_by": "(CH3)3CN*, 4 in the cell, or 2.4 a nm²", "face": "tetragonal MoSi₂(112)", "about": "Part of a network of reactions for the thermal atomic layer deposition of MoSi2 on itself. The slab was cut from the crystal at rev-vdW-DF2's lattice (a = 3.215, c = 7.867 Å), and is 8.3 Å thick, with its lowest 57% of atoms held and Si outermost. In rev-vdW-DF2 it had the lowest surface energy of 19 endings of 9 low-index faces that aren't polar, each in its smallest cell, at chemical potentials midway between those of the film's equilibria with its two neighbouring solids. In rev-vdW-DF2's tests of this slab with Cl, CO and an adatom, a finer k-mesh than the energies' moved an energy of adsorption by up to 0.02 eV (1.8%), a wider cell (where the site was the same) by 0.03 eV (2.3%), and more held layers by 0.09 eV (7.4%), where the percentages are of those energies' mean size. Its outer atoms shift off their symmetric places, in patterns that lie within 0.02 eV a cell of one another. The film is taken to be this form of the crystal, though it may grow in another, or be amorphous.", "method": "Plane-wave PAW DFT in our DFT code. rev-vdW-DF2 made the structures and vibrations, from starts that learned potentials proposed, and r²SCAN+rVV10, optB88-vdW and RPBE are single points on those structures. optB88-vdW is close kin to rev-vdW-DF2, so their agreement shows little. RPBE has no dispersion, so it binds large fragments too weakly, to the slab and to each other. A star marks what is adsorbed. Energies are electronic, with no zero-point energy unless they say so. PET-MAD ran with D3 dispersion. The slab is Mo32Si80, with its lowest 64 atoms held, in a cell of 1.65 nm² by 27.5 Å, with a dipole correction. Its k-mesh is 2×2 shifted for structures and 2×2 shifted for energies, which are extrapolated from a Gaussian smearing of 0.2 eV. Each energy had a search for lower electronic states. rev-vdW-DF2's also tested for a magnet, and the other methods have spin only where it found one. In a bond or a structure the slab's atoms are marked (s) and the layer's (l), and z is from the slab's highest atom under the layer alone. Atoms count as bonded within 1.22 times the sum of their covalent radii plus 0.1 Å, and hollows of different stacking aren't told apart. Wavenumbers are with the slab held still, so by the reduced mass the stretch of a bond to one of its atoms is too low, by up to about half where that atom is much the lighter. The layer is held still too, so the stretch of a heavy atom's bond to one of its light atoms can be several times too low. The layer's copies are spectators, and whatever the equation names is added to them. Every structure has that same count, which stay whole on the slab but are arranged anew, and its energy is taken against the layer alone, as its own search arranged it, which needn't be the lowest way. What is added can squeeze the spectators into the rest of a small cell, which can cost more than on a wide face at this coverage. Only a metal atom that is added, bare or in a complex, may bond to spectators, and not if one of its ligands is their like. Any other bond to one counts as another species, and so as another step. Whether such a layer would form, or last at a process's temperature, isn't tested here. Each reactant and product is at its lowest found, in a cell of its own with the whole layer. But SiH3CH3* was sought by landing the free molecule, so a lower form may lie behind a barrier. A path may pass through such a form, and the values still count from the given one.", "the_layer_alone_in_rev-vdW-DF2": {"copies_by_their_bonds": {"N to 1 Mo and 2 Si": 4}}, "search": "The learned potential PET-MAD began 18 scans and 40 guesses with the bonds half made, tried tops in 128 further arrangements of the spectators, and refined the lowest. DFT tried 2 of its lowest paths, and a lower one may exist. Moves between sites, of the spectators too, are taken to be faster than the step.", "known_errors": ["Against 15 barriers of small molecules on Ru, Rh, Ir and NiAl, derived from measurements (three are those of functionals that match molecular beams, one of them RPBE), the mean absolute error was 0.41 eV (46% of the mean size) in rev-vdW-DF2, 0.50 (55%) in r²SCAN+rVV10, 0.35 (39%) in optB88-vdW and 0.16 (18%) in RPBE. On average rev-vdW-DF2 put the 7 from the gas 0.56 eV (77%) too low, the 5 splittings on the surface 0.29 eV (31%) too low and the 3 recombinations 0.28 eV (22%) too high. In rev-vdW-DF2, 29 differences between them of over 0.2 eV (0.87 on average) were 58% off, and 86% had the right sign. So rev-vdW-DF2 missed our pass mark (0.2 eV and 25%, with differences under 50% off and 85% right in sign). RPBE met it. Trends between faces are barely tested. No measured case had a halogen, a precursor or a large ligand, or was on Mo or a silicide.", "That check is of clean faces. Among spectators only two values were checked, water's binding among O on Ru and CO's barrier to burning among O on Rh (with 0.44 of a layer, against the measured 0.5), and the mean absolute error was 0.18 eV (20% of the mean size) in rev-vdW-DF2, 0.33 (37%) in r²SCAN+rVV10, 0.18 (21%) in optB88-vdW and 0.27 (30%) in RPBE. These are too few for a pass.", "A lower arrangement may exist. A fragment that is no step's reactant has seldom had such a start.", "Of 161 random states and tops on covered faces, a search twice as long from another seed found one lower by over 0.1 eV for 29 (18%), by 1.12 eV at most, and only a higher one for 25. It found one for 1 of the 2 that had none.", "In 14 random cases with no spin in the narrower cells, VASP's r²SCAN+rVV10 gave the saddles' heights over their two ends within 0.008 eV of this program's on average (1.0% of their mean size), and 0.04 eV at worst."], "outcome": "The top is a saddle that was converged on DFT's forces, with a negative curvature along its mode. DFT relaxations from its two sides gave the structures before and after it. Those could stop at 0.05 eV/Å, so either may be a shelf and no true minimum.", "top_above_the_reactants_eV": {"covered": {"rev-vdW-DF2": 1.19, "r²SCAN+rVV10": 1.17, "optB88-vdW": 1.29, "RPBE": 1.81, "range": "0.64 eV, 47% of their mean size (0.12 eV without RPBE)"}, "clean": {"rev-vdW-DF2": 0.37, "r²SCAN+rVV10": 0.36, "optB88-vdW": 0.45, "RPBE": 0.51}}, "top_above_the_free_molecule_eV": {"covered": {"rev-vdW-DF2": 0.89, "r²SCAN+rVV10": 0.89, "optB88-vdW": 0.88, "RPBE": 2.0, "range": "1.12 eV, 96% of their mean size (0.01 eV without RPBE)", "signs": "agree"}, "clean": {"rev-vdW-DF2": 0.05, "r²SCAN+rVV10": 0.05, "optB88-vdW": 0.07, "RPBE": 0.65}}, "top_above_the_products_eV": {"covered": {"rev-vdW-DF2": 1.81, "r²SCAN+rVV10": 1.98, "optB88-vdW": 1.88, "RPBE": 1.9, "range": "0.17 eV, 9% of their mean size (0.17 eV without RPBE)"}, "clean": {"rev-vdW-DF2": 1.44, "r²SCAN+rVV10": 1.6, "optB88-vdW": 1.51, "RPBE": 1.6}}, "reaction_energy_eV": {"covered": {"rev-vdW-DF2": -0.63, "r²SCAN+rVV10": -0.81, "optB88-vdW": -0.59, "RPBE": -0.1, "range": "0.71 eV, 133% of their mean size (0.22 eV without RPBE)", "signs": "agree"}, "clean": {"rev-vdW-DF2": -1.07, "r²SCAN+rVV10": -1.24, "optB88-vdW": -1.06, "RPBE": -1.1}}, "rise_of_the_top_from_the_clean_face_eV": {"rev-vdW-DF2": 0.84, "r²SCAN+rVV10": 0.84, "optB88-vdW": 0.8, "RPBE": 1.36, "range": "0.56 eV, 58% of their mean size (0.04 eV without RPBE)", "signs": "agree"}, "rates": {"about": "By transition-state theory, at kT/h over the highest in free energy of the top and the two sides, with no tunnelling, diffusion or count of equivalent paths. Where two fragments meet, a constant is per site, and is to be multiplied by both coverages. The adsorbate's atoms vibrate harmonically on a rigid slab, with imaginary modes and those under 50 cm⁻¹ raised to that, which understates the entropy of what is loosely bound. They leave out the layer's own vibrations and the entropy of its arrangements.", "°C": [200, 300, 400], "forward": {"rev-vdW-DF2_zero_point_change_to_the_top_eV": -0.09, "rev-vdW-DF2_prefactor_over_the_top_at_300_°C_per_s": "3.5e+10", "log10_rate_constant_per_s": {"rev-vdW-DF2": [-1.2, 0.8, 2.3], "r²SCAN+rVV10": [-1.0, 1.0, 2.4], "optB88-vdW": [-2.2, 0.0, 1.5], "RPBE": [-7.8, -4.6, -2.4], "range": [6.8, 5.6, 4.8], "range_without_RPBE": [1.2, 1.0, 0.9]}}, "backward": {"rev-vdW-DF2_zero_point_change_to_the_top_eV": -0.1, "rev-vdW-DF2_prefactor_over_the_top_at_300_°C_per_s": "4.1e+12", "log10_rate_constant_per_s": {"rev-vdW-DF2": [-5.7, -2.5, -0.2], "r²SCAN+rVV10": [-7.5, -4.0, -1.5], "optB88-vdW": [-6.4, -3.1, -0.7], "RPBE": [-6.7, -3.3, -0.9], "range": [1.8, 1.5, 1.3], "range_without_RPBE": [1.8, 1.5, 1.3]}}, "from_the_gas": {"about": "Of an ideal gas that is trapped at every collision, and then either leaves or takes this step, on 15 sites a nm². It assumes a free way to where the path begins, which may be a ready hole in the layer, so the real chance may be orders of magnitude lower.", "collisions_per_site_and_s_at_10_Pa": [12000.0, 11000.0, 10000.0], "log10_chance_per_collision_if_the_way_in_is_free": {"rev-vdW-DF2": [-13.4, -11.7, -10.5], "r²SCAN+rVV10": [-13.4, -11.7, -10.5], "optB88-vdW": [-13.3, -11.6, -10.4], "RPBE": [-25.3, -21.5, -18.9], "range": [12.0, 9.9, 8.5], "range_without_RPBE": [0.1, 0.1, 0.1]}}}, "in_rev-vdW-DF2": {"apart": {"SiH3CH3*": "it lies clear of the slab", "SiH2CH3*": "Si to 1 Si", "H*": "H to 1 Si"}, "along_the_path": {"before": {"eV_against_the_top_on_the_structures_mesh": -1.21, "parting_Si5–H7_Å": 1.5, "bonded": "it lies clear of the slab"}, "top": {"eV_against_the_top_on_the_structures_mesh": 0.0, "parting_Si5–H7_Å": 1.73, "bonded": "Si to 1 Si"}, "after": {"eV_against_the_top_on_the_structures_mesh": -0.86, "parting_Si5–H7_Å": 3.2, "bonded": "Si to 1 Si; H to 1 Mo and 1 Si"}}, "at_the_top": {"bonds_to_the_slab_Å": {"Si5–Si(s)": [2.58]}, "own_bonds_Å": {"C1–H2": 1.1, "C1–H3": 1.1, "C1–H4": 1.1, "C1–Si5": 1.92, "Si5–H6": 1.5, "Si5–H7": 1.73, "Si5–H8": 1.52}, "bader_charge_e": -0.27, "bader_charges_e": {"C1": -0.64, "H2": -0.01, "H3": -0.01, "H4": -0.0, "Si5": 2.14, "H6": -0.66, "H7": -0.45, "H8": -0.65}, "work_function_eV": {"the_layer_alone": 3.35, "with_it": 3.54}, "wavenumbers_cm-1": "566i 113 144 159 224 258 280 436 612 632 680 737 805 865 911 950 1205 1404 1415 1996 2152 2932 3010 3056", "to_the_nearest_spectators_Å": ["H6–H(l) 2.05", "Si5–H(l) 2.63", "Si5–H(l) 2.87"], "structure_Å": "C1 0.00 0.00 3.90; H2 0.89 0.58 3.64; H3 0.31 -0.92 4.41; H4 -0.60 0.59 4.62; Si5 -1.19 -0.41 2.45; H6 -2.01 0.82 2.20; H7 -0.14 -0.06 1.11; H8 -2.08 -1.32 3.27; Si(s) -1.67 -1.55 0.19; H(l) -3.82 1.70 2.62; H(l) -0.22 -2.85 2.39; H(l) -3.92 -0.98 1.79"}}, "notes": ["Some of the clean face's values are from a cell of another width.", "The two faces' tops are bound in unlike ways, so their difference includes a change of path.", "In RPBE the reactant lies above the free molecule at this structure, so barriers and rates from that state mean little there."], "run_times": ["a search for a fragment's layers with the learned potential PET-MAD (224 atoms): 6,146 s on 16 vCPUs (AMD EPYC).", "anneals by molecular dynamics, and relaxations with a learned potential, and not DFT (168 atoms): 145 s on one shared H100.", "relaxations with a learned potential, and not DFT (168 atoms): 2 s on one shared H100.", "rev-vdW-DF2 relaxation of a slab in our DFT code, 2 runs (168 atoms): 158 to 233 s each on 16 vCPUs (AMD EPYC).", "rev-vdW-DF2 single point on a slab in our DFT code, with a search for lower electronic states, 3 runs (168 to 176 atoms): 53 to 310 s each on 16 vCPUs (AMD EPYC, Intel Xeon).", "a search for a fragment's poses with the learned potential PET-MAD (120 atoms): 258 s on 16 vCPUs (AMD EPYC).", "a search for a step's saddles with the learned potential PET-MAD, 2 runs (120 to 176 atoms): 2,259 to 4,538 s each on 16 vCPUs (AMD EPYC, Intel Xeon).", "a search for a fragment's poses among spectators with the learned potential PET-MAD (176 atoms): 887 s on 16 vCPUs (Intel Xeon).", "rev-vdW-DF2 search for a saddle and its ends in our DFT code, with the learned potential PET-MAD choosing the steps (176 atoms): 3,361 s on 16 vCPUs (Intel Xeon).", "r²SCAN+rVV10 single point on a slab in our DFT code, with a search for lower electronic states, 2 runs (168 to 176 atoms): 156 to 191 s each on 16 vCPUs (AMD EPYC, Intel Xeon).", "optB88-vdW single point on a slab in our DFT code, with a search for lower electronic states, 2 runs (168 to 176 atoms): 53 to 145 s each on 16 vCPUs (AMD EPYC, Intel Xeon).", "RPBE single point on a slab in our DFT code, with a search for lower electronic states, 2 runs (168 to 176 atoms): 41 to 43 s each on 16 vCPUs (AMD EPYC).", "rev-vdW-DF2 force constants of an adsorbate by finite differences in our DFT code, 2 runs (176 atoms): 456 to 1,848 s each on 16 vCPUs (AMD EPYC, Intel Xeon)."]}